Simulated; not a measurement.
{"formula": "C12H24B2F8Na5NdO21", "space_group": "R32", "property": "band gap under pressure", "method": {"name": "r²SCAN+rVV10, from cells of slightly less and more volume with the shape and atoms relaxed, at 0 K", "program": "our DFT code", "known_error": "In our tests of r²SCAN on nine mostly stiff crystals without moments, the gap's dE/d ln V was on average 1.0 eV from the measured one and its dE/dP 7 meV per GPa, though a soft crystal's error per GPa can be many times that; none of those tests used our PAW files with 4f in the core."}, "notes": ["With 4f held in the core, the band edges are those of the other electrons, and the real crystal may have a 4f level between them.", "The remaining notes are on the crystal's structure and ground state.", "Nd is calculated as trivalent, with its 4f electrons held in the core, so their moment and levels are left out. Its PAW file is pslibrary's, regenerated with an added f projector that was set by agreement with VASP.", "The gap in r²SCAN+rVV10 is usually too narrow, but the 4f levels that are left out, above all Pr's and Tb's, can really lie inside a wide gap, and make the real one narrower still."], "caution": "Some of these results are doubtful; see the notes after them.", "structure": {"cell": {"a": 9.41, "c": 28.049}, "sites": [["Na", "6c", 0, 0, 0.3094], ["Na", "9d", 0.3076, 0, 0], ["Nd", "3b", 0, 0, 0.5], ["H", "18f", 0.0137, 0.5869, 0.4462], ["H", "18f", 0.0098, 0.8501, 0.1806], ["H", "18f", -0.0468, 0.6898, 0.3689], ["H", "18f", 0.0941, 0.2096, 0.606], ["B", "6c", 0, 0, 0.0656], ["C", "18f", -0.0083, 0.4825, 0.0999], ["C", "18f", 0.0305, 0.7603, 0.1997], ["O", "9e", 0.7318, 0, 0.5], ["O", "18f", 0.0298, 0.2043, 0.4421], ["O", "18f", 0.0736, 0.8484, 0.6368], ["O", "18f", 0.0737, 0.2352, 0.2676], ["F", "6c", 0, 0, 0.1152], ["F", "18f", 0.0743, 0.9118, 0.9514]], "relaxed_in": "r²SCAN+rVV10", "starting_structure": "a measured one from the Crystallography Open Database"}, "values": {"gap_slope_with_pressure_meV_per_GPa": -32.9, "gap_slope_with_log_volume_eV": 0.68, "least_direct_gap_slope_with_log_volume_eV": 0.69, "hydrostatic_bulk_modulus_GPa": 20.8}, "ground_state": {"method": "r²SCAN+rVV10", "program": "our DFT code", "energy_above_hull_meV_per_atom": 119, "band_gap_eV": 5.63, "magnetic_order_without_4f_moments": "none"}, "notes_on_the_results": {"notes": ["With 2% less and more volume (steps of 0.02 in ln V), and the shape and atoms relaxed, the pressure changes by +0.45 and −0.38 GPa, which is a bulk modulus of 20.8 GPa. Each 1% of volume changes a by 0.46% and c by 0.09%.", "The r²SCAN+rVV10 gap changes by −15 meV when squeezed and by +13 meV when stretched, so dE/d ln V is 0.68 eV and dE/dP is −32.9 meV per GPa.", "The gap stays direct, so the least direct gap has nearly the same slope.", "Its elastic constants didn't settle whether the structure is mechanically stable, and these results are for it with its symmetry kept.", "A slope of under 1 eV in the volume is within the method's error, so even its sign is unsure.", "The remaining notes are on the crystal's structure and ground state.", "Its volume ends 7% smaller than in the measured structure from which it began."]}, "run_times": {"this_property": ["Our DFT code, r²SCAN+rVV10 relaxation in a fixed cell, 5 runs (73 atoms, 4×4×4 k-mesh): from 73 s (5 steps) to 3.4 min (11 steps) on 16 vCPUs (Intel Xeon), summing to 11 min.", "Our DFT code, r²SCAN+rVV10 single point with band energies, 3 runs (73 atoms, 16 k-points): from 23 s (bands at 10 k-points) to 46 s (bands at 26 k-points) on 16 vCPUs (Intel Xeon), summing to 1.9 min.", "Together these used 3.3 vCPU-hours."]}}